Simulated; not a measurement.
{"formula": "ScAsSe", "space_group": "I4/mmm", "property": "orbital make-up of the electronic states", "method": {"name": "r²SCAN, with Löwdin's projections of the states", "program": "our DFT code", "known_error": "In our tests on 61 crystals, our DFT code and VASP agreed within 0.05 eV on a centre and 1 point on a share nine times in ten, but another choice of orbitals often changes a share by 10 to 60% of itself, and typically moves a centre by 0.1 eV, or by 0.3 for an early metal's d and 0.7 for a metal's p."}, "notes": ["Our DFT code projects the states on free atoms' orbitals, made orthogonal by Löwdin's method, and our own script averages over energy, so counts and shares are approximate.", "A shell's centre is the mean energy of the middle 80% of its filled states, over all its element's atoms, and its marks are the means around their 10% and 90% points. Its count includes its share of the bonds, so a formally empty shell has one too.", "Energies are from the Fermi level, and states are counted down to −17 eV. A shell may have gaps between its marks, so its centre is a mean and needn't be a level. Weight in a distant band can pull a mark far out, and the centre too.", "Densities of states are of both spins, and are converged to about 5%, except beside narrow peaks and in dips. Those at the Fermi level are averaged over about 0.1 eV, so beside a steep edge they take in its tail.", "The rest of the states lies in shells that aren't named, such as most elements' outer s, or in no orbital, as between the atoms. Most metals' empty p shells aren't projected on, so their neighbours' counts and shares take in part of that weight.", "The d shell of Sc is wide enough to take in part of the neighbours' states, so its weight in the filled states and at the Fermi level can be too high.", "These states are calculated without spin–orbit coupling, which would split Se 4p."], "values": {"filled_shells": {"Sc 3d": {"electrons_per_atom": 1.7, "centre_eV": null, "lower_mark_eV": null, "upper_mark_eV": -0.8}, "As 4s": {"electrons_per_atom": 1.7, "centre_eV": -10.8, "lower_mark_eV": -13.8, "upper_mark_eV": -4.5}, "As 4p": {"electrons_per_atom": 3.5, "centre_eV": null, "lower_mark_eV": null, "upper_mark_eV": -0.9}, "Se 4p": {"electrons_per_atom": 4.7, "centre_eV": -2.95, "lower_mark_eV": -5.0, "upper_mark_eV": -1.1}}, "states_at_the_fermi_level_per_eV_per_atom": 0.1, "mean_states_per_eV_per_atom_in_ranges_from_the_fermi_level": {"−1.5 to 0 eV": 0.44, "−0.3 to 0 eV": 0.26, "0 to 0.3 eV": 0.05, "0 to 1.5 eV": 0.13}, "shares_at_the_fermi_level_percent": {"As 4p": 45, "Se 4p": 29, "Sc 3d": 17, "As 4s": 6, "the rest": 3}, "states_at_the_fermi_level_per_eV_per_atom_of_its_element": {"Sc 3d": 0.052, "As 4s": 0.018, "As 4p": 0.14, "Se 4p": 0.086}}, "structure": {"cell": {"a": 3.752, "c": 16.796}, "sites": [["Sc", "4e", 0, 0, 0.1407], ["As", "4c", 0, 0.5, 0], ["Se", "4e", 0, 0, 0.3116]], "relaxed_in": "r²SCAN", "starting_structure": "a calculated one from the Alexandria database"}, "ground_state": {"method": "r²SCAN", "program": "our DFT code", "energy_above_hull_meV_per_atom": 90, "magnetic_order": "none"}, "notes_on_the_results": {"notes": ["Part of Sc 3d lies far down, among the s bands, which pull its lower mark down to −8.7 eV, and can pull its centre too, which comes out at −2.62 eV, so neither is given as a value.", "Part of As 4p lies far down, among the s bands, which pull its lower mark down to −8.6 eV, and can pull its centre too, which comes out at −3.44 eV, so neither is given as a value.", "Within 1.5 eV of the Fermi level the density of states, per eV and atom and averaged over about 0.1 eV, is highest (0.69) at the lower end of that range. Within 1.5 eV of the Fermi level it is lowest (0.044) at +0.05 eV.", "The remaining notes are on the crystal's structure and ground state.", "Another structure of this formula, one built by analogy in space group P4/nmm, lies 26 meV per atom below the crystal."]}, "run_times": {"this_property": ["Our DFT code, r²SCAN single point with density of states (6 atoms, 10×10×10 k-mesh, 18×18×18 k-mesh for the density of states): 18 s on 16 vCPUs (AMD EPYC)."]}}